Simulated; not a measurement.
{"formula": "Ga2AlN3", "space_group": "Imm2", "property": "point defect", "of": {"defect": "interstitial N"}, "method": {"name": "HSE06 supercell at one k-point, with the atoms held where r²SCAN left them after a search in PBEsol, and corrected for its size", "program": "VASP 6.6.1, with our DFT code for the band gap and the permittivities, and pydefect 0.10.1 for the correction", "known_error": "This sort of defect wasn't checked systematically, but donors' levels deeper than 0.1 eV were 0.3 eV from measured ones on average, and anion vacancies' 0.5 eV."}, "notes": ["Each charge's spin was chosen at a k-point that splits degenerate levels, and in PBEsol unless another came close there, so a higher one may be the true one. Only its likeliest places were calculated, so a lower one may have been missed. Only the nearest neighbours are listed, so longer bonds may be left out.", "The remaining notes are on the crystal's structure and ground state.", "The gap in r²SCAN is typically 20 to 30% too narrow, by our tests."], "caution": "Some of these results are doubtful; see the notes after them.", "values": {"host_band_gap_eV": 3.77, "stable_charges": [2, 1, 0, -1], "transition_levels": [{"charges": "+2/+1", "above_valence_band_eV": 0.27, "below_conduction_band_eV": 3.5}, {"charges": "+1/0", "above_valence_band_eV": 2.31, "below_conduction_band_eV": 1.46}, {"charges": "0/-1", "above_valence_band_eV": 2.63, "below_conduction_band_eV": 1.14}]}, "structure": {"cell": {"a": 3.151, "b": 9.453, "c": 4.451}, "sites": [["Ga", "4d", 0, 0.3341, 0], ["Al", "2a", 0, 0, 0.0011], ["N", "2b", 0, 0.5, 0.7377], ["N", "4d", 0, 0.1627, 0.7565]], "relaxed_in": "r²SCAN", "starting_structure": "a calculated one from the Alexandria database"}, "ground_state": {"method": "r²SCAN", "program": "our DFT code", "energy_above_hull_meV_per_atom": 13, "magnetic_order": "none"}, "notes_on_the_results": {"notes": ["Charges from +3 to −3 were calculated, in a supercell of 72 atoms whose images lie 9.5 Å apart. There, at one mean-value k-point, away from Γ, VASP relaxed 25 defect structures with PBEsol, and then, with r²SCAN, the best at each charge that the defect held. A relaxation stops, often at its first step in the second functional, once it is predicted to gain under 4 meV more in the first or 8 meV in the second, and that gain is counted. One that runs out of steps may have up to 50 meV left. The size correction (after Kumagai and Oba) uses a static permittivity of 9.2.", "VASP then ran HSE06 on five of the defect's structures and on the perfect cell, with the atoms held. Those are the states that were stable in r²SCAN or might become so, and the hybrid hasn't tested any other charge. The valence-band top is the perfect cell's highest level, moved by r²SCAN's step from its k-point to the true top, and the gap of 3.8 eV is HSE06's by our DFT code.", "As the Fermi level rises through the gap, the defect's charge goes from +2 to +1, then 0, then −1. (+2/+1) lies 0.27 eV above the valence-band top and 3.50 eV below the conduction-band bottom. (+1/0) lies 2.31 eV above the valence-band top and 1.46 eV below the conduction-band bottom. (0/−1) lies 2.63 eV above the valence-band top and 1.14 eV below the conduction-band bottom.", "Counting from the valence-band top, the study from r²SCAN's energies, in the same gap, has (+2/+1) at 0.40 eV; (+1/0) at 2.37 eV; (0/−1) at 2.63 eV.", "At a charge of −1, it has 1 N at 1.52 Å and 1 Al at 1.76 Å, and one N atom has moved 0.8 Å away from it. At a charge of 0, with one unpaired electron and 83% of the atoms' spin on two N, it has 1 N at 1.39 Å, and one N atom has moved 0.8 Å away from it. At a charge of +1, with two unpaired electrons and 79% of the atoms' spin on two N, it has 1 N at 1.30 Å. At a charge of +2, with one unpaired electron and 76% of the atoms' spin on two N, it has 1 N at 1.21 Å.", "At a charge of +3, HSE06 leaves a force of 2.3 eV/Å, net of any in the perfect cell, on an atom of a localised state that misses being stable by 0.44 eV, so that state might gain up to some tenths of an eV by relaxing.", "That near the valence-band top, and at so high a charge, (+2/+1) may not lie in the gap at all, given the error of the correction for the cell's size.", "HSE06 often makes so wide a gap too narrow, by a few tenths of an eV or, in the widest, by over 2 eV, so levels may lie further from one edge or both than is given, and one just inside the true gap may be missed."]}, "run_times": {"this_property": ["Our DFT code, r²SCAN single point (6 atoms, 135 k-points): 6 s on 4 vCPUs (Intel Xeon Platinum 8488C).", "Our DFT code, HSE06 single point (6 atoms, 135 k-points): 12 s on 16 vCPUs (AMD EPYC).", "Our DFT code, r²SCAN single point with band energies (6 atoms, 243 k-points, bands at 4 k-points): 9 s on 4 vCPUs (Intel Xeon Platinum 8175M).", "Our DFT code, r²SCAN DFPT Γ-point phonons, permittivity and Born charges with their ground state (6 atoms, 240 k-points, further k-points of its own for the field's response): 40 s on 4 vCPUs (Intel Xeon 6975P-C).", "pydefect, finite-size charge corrections, 33 runs: 2 to 3 s each on 4 vCPUs, summing to 69 s.", "Its runs, timed or not, include those on the perfect crystal, and the semilocal search for the defect's structures."]}}